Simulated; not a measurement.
{"formula": "Co2B", "space_group": "I4/mcm", "property": "relaxed structure and ground state", "method": {"name": "B3LYP", "program": "dft", "in_general": "The crystal is relaxed with density functional theory in a plane-wave PAW code, using B3LYP, a hybrid functional that was fitted to molecules, with a fifth of exact exchange, with spin. DFT starts from a learned potential's guess (PET-MAD or PET-OMat) where that lies near the starting structure, and from the starting structure too where the guess goes far. A few collinear magnetic orders are tried wherever a moment survives, and the relaxation keeps the starting symmetry unless such an order lowers it. All this is at 0 K, for perfectly ordered crystals, without zero-point energy, spin–orbit coupling, a Hubbard U or long-range dispersion forces. Here r²SCAN relaxes each crystal first and searches its magnetic orders. B3LYP then relaxes it again on a coarser k-mesh, and its energy is corrected to the usual mesh by the change that r²SCAN shows between the two. In HSE06, where we tested it, that leaves an error of about 2 meV per atom in an insulator, and up to 20 in a metal. Where both functionals give a crystal no moments and a gap of over 0.15 eV, and r²SCAN shows that the coarser mesh displaces its structure, that is corrected in the same way.", "caveats": ["In a magnetic alloy or element, B3LYP has several states of the d orbitals, and one of lower symmetry may lie below this one. In our tests in HSE06 one did in four of eight such metals, by 0.04 to 0.21 eV per atom.", "The hcp Co that was compared keeps the crystal's symmetry. In our tests in HSE06, a state of its d orbitals with lower symmetry lay up to 0.11 eV per atom below that, though still above fcc Co."]}, "notes": ["B3LYP began from r²SCAN's result, and ran on a coarser k-mesh. Its energy is corrected to the usual mesh by the change that r²SCAN shows between the two, which in a metal leaves it uncertain by 5 to 20 meV per atom.", "The hcp Co that was compared keeps the crystal's symmetry. In our tests in HSE06, a state of its d orbitals with lower symmetry lay up to 0.11 eV per atom below that, though still above fcc Co."], "structure": {"cell": {"a": 4.952, "c": 4.38}, "sites": [["Co", "8h", 0.1714, 0.6714, 0], ["B", "4a", 0, 0, 0.25]], "relaxed_in": "B3LYP", "starting_structure": "a measured one from the Crystallography Open Database", "before_relaxation": {"space_group": "I4/mcm", "cell": {"a": 5.016, "c": 4.22}, "sites": [["Co", "8h", 0.1663, 0.6663, 0], ["B", "4a", 0, 0, 0.25]]}}, "values": {"volume_Å3_per_atom": 8.95, "density_g_per_cm3": 7.96, "formation_energy_eV_per_atom": 0.047, "band_gap_eV": 0.0, "magnetic_order": "ferromagnetic", "net_spin_moment_μB_per_formula_unit": 2.88, "largest_atomic_spin_moment_μB": 1.59}, "measured": ["Measured at an unlisted temperature: a = 5.016 Å and c = 4.220 Å (Anisotropy in single-crystal refractory compounds, Proceedings of an international symposium 1, 3, 1968; COD 1511063). The relaxed volume is 1.2% larger. In the measured cell, the relaxed fractional coordinates put every atom within 0.04 Å of its measured place."], "notes_on_the_results": {"notes": ["Relaxed Co₂B: space group I4/mcm, 6 atoms in the primitive cell, 8.95 Å³ per atom, 7.96 g/cm³", "Neighbours: Co has 4 B at 2.14 Å and 11 Co at 2.40 to 2.77 Å. B has 8 Co at 2.14 Å and 2 B at 2.19 Å.", "Formation energy: 0.047 eV per atom, from ferromagnetic fcc Co (space group Fm-3m; B3LYP puts this form 191 meV per atom lower than hcp Co) and α-rhombohedral B (space group R-3m).", "Magnetism: ferromagnetic, with a net moment of 2.88 μB per formula unit (μ₀M = 1.252 T). The moments within atomic spheres, whose radii are about 0.4 of each atom's shortest bond and so grow with it, are Co 1.59, B −0.10 μB. This order is the lowest that a search in r²SCAN found from ten collinear starts. In r²SCAN itself, the best order with opposed spins lies 46 meV per Co above parallel spins.", "A second start, with a U on the open shells, didn't converge in at least one of the states that were compared. So a lower state may have been missed, which can lie 0.2 eV per atom below this one. In a magnetic alloy or element, B3LYP has several states of the d orbitals, and one of lower symmetry may lie below this one. In our tests in HSE06 one did in four of eight such metals, by 0.04 to 0.21 eV per atom.", "r²SCAN had relaxed the crystal to 8.59 Å³ per atom.", "Band gap (B3LYP): none, so it is a metal."]}, "run_times": {"this_calculation": ["r²SCAN single point, 15 runs: from 4 s (6 atoms, 576 k-points, light settings) to 34 s (12 atoms, 864 k-points, spin-polarised) on 4 vCPUs, summing to 3.5 min.", "r²SCAN single point (12 atoms, 864 k-points, spin-polarised): 10 s on 16 vCPUs (AMD EPYC).", "r²SCAN relaxation, 4 runs (spin-polarised): from 14 s (6 atoms, 9×9×9 k-mesh, 6 steps) to 48 s (24 atoms, 192 k-points, 7 steps) on 4 vCPUs (Intel Xeon 6975P-C), summing to 1.8 min.", "r²SCAN relaxation (12 atoms, 360 k-points, spin-polarised, 8 steps): 17 s on 16 vCPUs (Intel Xeon Platinum 8375C).", "r²SCAN single point (6 atoms, 576 k-points, spin-polarised, light settings): 3.1 min on 4 vCPUs (Intel Xeon 6975P-C).", "B3LYP single point, 5 runs (spin-polarised): from 49 s (6 atoms, 6×6×6 k-mesh) to 3.9 min (12 atoms, 108 k-points) on 16 vCPUs, summing to 8.3 min.", "B3LYP single point, with its SCF unconverged, 2 runs (12 atoms, 108 k-points, spin-polarised): 69 s to 1.8 min each on 16 vCPUs (AMD EPYC).", "B3LYP relaxation, 2 runs (spin-polarised): 5.8 min (6 atoms, 6×6×6 k-mesh, 5 steps) and 16 min (12 atoms, 108 k-points, 8 steps) on 16 vCPUs (AMD EPYC).", "Together these used 9.6 vCPU-hours."]}}